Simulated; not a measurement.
{"material": "ZrO2 with Ca on 3.12% of the cation sites and W on 3.12% of the cation sites, stress-free", "series": ["Fluorite oxides with 1 Ca on cation sites and 1 W on cation sites, in a cell of 32 formula units, stress-free: the host changes", "ZrO2 with 1 X on cation sites and 1 W on cation sites, in a cell of 32 formula units, stress-free: the element X changes", "ZrO2 with n Ca on cation sites and n W on cation sites, in a cell of 32 formula units, stress-free: the number n changes"], "method": "Plane-wave PAW DFT in our DFT code, with static nuclei, in a neutral periodic cell of 32 formula units, Zr30CaWO64. Structures were searched with the learned potential PET-MAD, which also proposed the steps, and relaxed on r²SCAN+rVV10's forces at the k-point (¼, ¼, ¼). Values in r²SCAN, PBEsol and LDA are each relaxed again in that functional, on its own lattice, and HSE06's are single points on the r²SCAN+rVV10 structures. Energies, gaps and charges are taken on four k-points that include Γ, after a search for lower electronic states, which also tries spin in the main method, and in the others if the gap is narrow. A gap is between the last filled and the first empty level there, a defect's included. The smooth cutoff is centred at 570 eV, or 510 eV in HSE06. The cell's edges are free and its angles held, but for the monoclinic phase's own. The polar phase's long axis is a, its polar and spacer layers alternate along b, and its polar axis is c. Space groups are those of the pure oxides. Each phase was tested for a plateau by relaxing its atoms further, towards 0.001 eV/Å, and then its cell if they moved, and any fall of over 0.5 meV per formula unit was kept. The cations are in one fixed quasi-random arrangement. Coordinations are Hoppe's effective ones, with their weighted bond lengths. The search for the tetragonal phase leans against forms in which Hf and Zr lose their eighth bond, and of two searches for a sevenfold phase, one that keeps it whole is preferred to one that half collapses. Two cells' levels are lined up by the mean electrostatic potential at their O atoms. There is no vibrational, surface or interface energy.", "known_errors": ["The checks against measurements give mean differences, for r²SCAN+rVV10 unless another method is named. Our marks were set beforehand. A value's is in brackets, and changes between compositions or stresses have to be within 50% of their size, with 80% going the right way.", "The polar phase's lattice constants, against measured ones of HfO2 with Ce, Y or Zr and of ZrO2: 0.6% off on 16 values (mark 1%). This met our marks.", "The HSE06 gap, against a film of Hf0.5Zr0.5O2: 6% too high on 1 value (mark 10%). This met our marks.", "The tetragonal phase's energy over the monoclinic's at 0 K, against the heats of that change in hot HfO2 and ZrO2: 28% too high on 2 values (mark 30%); the change is 98% off. This missed our marks.", "Whether the dopants with which one lab found a high remanent polarisation (Y, La, Sr, Ba, Nd, Sm and Er) favour polar over monoclinic HfO2, at 6.25%, more than those with a low one (Al, Ga, In, Mg, Co and Ni): 42 of 42 pairs go the right way. This met our marks. The order within either group wasn't tested.", "Which way HfO2's phases move with more Y, Sr, Ba, Mg or Ce, against experiment: 5 of 6 go the right way. This met our marks. The wrong one is Mg's.", "Other dopants weren't checked, nor the effects of vacancies or strain.", "VASP's r²SCAN+rVV10 differs by 6% on 23 energies (of 36 meV per formula unit on average).", "In undoped crystals, on 33 energies (of 47 meV per formula unit on average), the differences from the RPA are 6% for r²SCAN+rVV10, 33% for r²SCAN, 13% for PBEsol, 35% for LDA and 50% for HSE06.", "A doped cell's stress-free phases are searched twice, the second time harder. So a lower form may remain.", "Another quasi-random arrangement of the dopants changed 84 energies between phases by 24% on average, and 28 meV per formula unit at most."], "energy_over_the_polar_phase_meV_per_formula_unit": {"monoclinic (P2₁/c)": {"r²SCAN+rVV10": -29.4, "r²SCAN": -44.2, "PBEsol": -47.4, "LDA": -35.2, "HSE06": -54.8, "methods_agree_on_the_sign": "yes"}, "antipolar orthorhombic (Pbca)": {"r²SCAN+rVV10": -14.8, "r²SCAN": -10.2, "PBEsol": -12.2, "LDA": -14.8, "HSE06": -7.3, "methods_agree_on_the_sign": "yes"}, "tetragonal (P4₂/nmc)": {"r²SCAN+rVV10": 12.0, "r²SCAN": 14.0, "PBEsol": 13.6, "LDA": -0.4, "HSE06": 15.6, "methods_agree_on_the_sign": "too close to tell"}}, "lowest_of_these": {"r²SCAN+rVV10": "monoclinic", "r²SCAN": "monoclinic", "PBEsol": "monoclinic", "LDA": "monoclinic", "HSE06": "monoclinic"}, "r²SCAN+rVV10_over_the_polar_phase_in_two_other_quasi_random_arrangements_searched_once_meV_per_formula_unit": [{"monoclinic": -32.7, "antipolar": -16.3, "tetragonal": 1.2}, {"monoclinic": -32.1, "antipolar": -11.8, "tetragonal": 10.7}], "changes": {"from": "ZrO2, stress-free", "the monoclinic (P2₁/c) phase's energy over the polar phase's, in meV per formula unit": {"r²SCAN+rVV10": 4.8, "r²SCAN": 6.2, "PBEsol": 5.3, "LDA": 4.3, "HSE06": 7.9, "methods_agree_on_the_sign": "yes"}, "the antipolar orthorhombic (Pbca) phase's energy over the polar phase's, in meV per formula unit": {"r²SCAN+rVV10": -1.0, "r²SCAN": -0.2, "PBEsol": -1.0, "LDA": -1.6, "HSE06": 0.1, "methods_agree_on_the_sign": "too close to tell"}, "the tetragonal (P4₂/nmc) phase's energy over the polar phase's, in meV per formula unit": {"r²SCAN+rVV10": -14.8, "r²SCAN": -16.4, "PBEsol": -12.4, "LDA": -10.5, "HSE06": -16.1, "methods_agree_on_the_sign": "yes"}, "the polar phase's gap, in eV": {"r²SCAN+rVV10": -1.51, "r²SCAN": -1.47, "PBEsol": -1.34, "LDA": -1.41, "HSE06": -1.59, "methods_agree_on_the_sign": "yes"}, "the polar phase's last filled and first empty levels, in eV": {"HSE06": [0.08, -1.51]}}, "phases": {"polar orthorhombic (Pca2₁)": {"search": "PET-MAD relaxed 51 starts, of which 51 kept this phase, and r²SCAN+rVV10 refined 2.", "r²SCAN+rVV10": {"a_b_c_A": [5.275, 5.064, 5.089], "volume_per_cation_site_A3": 33.98, "by_element": {"Ca": {"coordination": 6.8, "bond_A": 2.301, "bader_charge_e": 1.58}, "Zr": {"coordination": 6.7, "bond_A": 2.144, "bader_charge_e": 2.69}, "W": {"coordination": 6.2, "bond_A": 1.969, "bader_charge_e": 3.14}, "O": {"coordination": 3.3, "bond_A": 2.135, "bader_charge_e": -1.33}}, "mean_anion_shifts_from_fluorite_A": {"tetragonal_along_a": 0.358, "polar_along_c": 0.284, "antipolar_along_c": 0.28}, "rms_shift_from_the_pure_phase_A": 0.08}, "r²SCAN": {"a_b_c_A": [5.292, 5.076, 5.104]}, "PBEsol": {"a_b_c_A": [5.26, 5.054, 5.077]}, "LDA": {"a_b_c_A": [5.214, 5.019, 5.036]}, "gap_eV": {"r²SCAN+rVV10": 2.89, "r²SCAN": 2.93, "PBEsol": 2.53, "LDA": 2.49, "HSE06": 3.93}}, "monoclinic (P2₁/c)": {"search": "PET-MAD relaxed 51 starts, of which 51 kept this phase, and r²SCAN+rVV10 refined 2.", "r²SCAN+rVV10": {"a_b_c_A": [5.281, 5.129, 5.234], "angles_deg": [90.0, 90.0, 99.1], "volume_per_cation_site_A3": 35.0, "by_element": {"Ca": {"coordination": 6.8, "bond_A": 2.291, "bader_charge_e": 1.57}, "Zr": {"coordination": 6.7, "bond_A": 2.14, "bader_charge_e": 2.68}, "W": {"coordination": 6.3, "bond_A": 1.973, "bader_charge_e": 3.13}, "O": {"coordination": 3.4, "bond_A": 2.135, "bader_charge_e": -1.33}}}, "r²SCAN": {"a_b_c_A": [5.329, 5.157, 5.226], "angles_deg": [90.0, 90.0, 99.4]}, "PBEsol": {"a_b_c_A": [5.291, 5.131, 5.213], "angles_deg": [90.0, 90.0, 99.6]}, "LDA": {"a_b_c_A": [5.231, 5.086, 5.183], "angles_deg": [90.0, 90.0, 99.4]}, "gap_eV": {"r²SCAN+rVV10": 2.83, "r²SCAN": 2.79, "PBEsol": 2.42, "LDA": 2.44, "HSE06": 3.84}, "last_filled_and_first_empty_levels'_shifts_from_the_polar_phase_eV": {"HSE06": [-0.03, -0.12]}}, "antipolar orthorhombic (Pbca)": {"search": "PET-MAD relaxed 51 starts, of which 51 kept this phase, and r²SCAN+rVV10 refined 2.", "r²SCAN+rVV10": {"a_b_c_A": [5.259, 5.035, 5.088], "volume_per_cation_site_A3": 33.68, "by_element": {"Ca": {"coordination": 6.8, "bond_A": 2.308, "bader_charge_e": 1.58}, "Zr": {"coordination": 6.8, "bond_A": 2.147, "bader_charge_e": 2.69}, "W": {"coordination": 6.6, "bond_A": 1.982, "bader_charge_e": 3.14}, "O": {"coordination": 3.4, "bond_A": 2.138, "bader_charge_e": -1.33}}}, "r²SCAN": {"a_b_c_A": [5.268, 5.048, 5.103]}, "PBEsol": {"a_b_c_A": [5.247, 5.025, 5.076]}, "LDA": {"a_b_c_A": [5.21, 4.988, 5.034]}, "gap_eV": {"r²SCAN+rVV10": 2.96, "r²SCAN": 2.95, "PBEsol": 2.59, "LDA": 2.58, "HSE06": 4.0}, "last_filled_and_first_empty_levels'_shifts_from_the_polar_phase_eV": {"HSE06": [-0.13, -0.06]}}, "tetragonal (P4₂/nmc)": {"search": "PET-MAD relaxed 51 starts, of which 51 kept this phase, and r²SCAN+rVV10 refined 4.", "r²SCAN+rVV10": {"a_b_c_A": [5.205, 5.097, 5.087], "volume_per_cation_site_A3": 33.74, "by_element": {"Ca": {"coordination": 7.7, "bond_A": 2.344, "bader_charge_e": 1.59}, "Zr": {"coordination": 6.6, "bond_A": 2.152, "bader_charge_e": 2.7}, "W": {"coordination": 4.1, "bond_A": 1.825, "bader_charge_e": 3.09}, "O": {"coordination": 3.2, "bond_A": 2.136, "bader_charge_e": -1.34}}, "rms_shift_from_the_pure_phase_A": 0.13, "share_of_Hf_and_Zr_with_eight_bonds_of_those_that_vacancies_allow": 1}, "r²SCAN": {"a_b_c_A": [5.25, 5.105, 5.101]}, "PBEsol": {"a_b_c_A": [5.178, 5.086, 5.075]}, "LDA": {"a_b_c_A": [5.104, 5.049, 5.037]}, "gap_eV": {"r²SCAN+rVV10": 3.27, "r²SCAN": 3.47, "PBEsol": 2.9, "LDA": 2.79, "HSE06": 4.33}, "last_filled_and_first_empty_levels'_shifts_from_the_polar_phase_eV": {"HSE06": [-0.16, 0.24]}}, "non-polar orthorhombic (Pbcn)": {"search": "PET-MAD relaxed 27 starts, of which 0 kept this phase, and r²SCAN+rVV10 refined 2.", "not_found": "In r²SCAN+rVV10 it relaxed to a structure nearer to the tetragonal phase. It ended 0.14 Å rms from the pure tetragonal phase, with 0 atoms over 0.7 Å from its sites, and 6% of the way to the polar phase. That end lies at +12.0 meV per formula unit from the polar phase."}}, "r²SCAN+rVV10_structure_of_the_polar_phase": {"cell_A": [[10.549, 0.0, 0.0], [0.0, 10.128, 0.0], [0.0, 0.0, 10.177]], "fractional_positions": {"Ca": "0.0125 0.0078 0.0015", "Zr": "0.0172 0.0087 0.4990; 0.9832 0.2400 0.2496; 0.9866 0.2385 0.7509; 0.0139 0.5080 0.0000; 0.0135 0.5091 0.5012; 0.9817 0.7463 0.2532; 0.9832 0.7431 0.7524; 0.2330 0.0118 0.2484; 0.2335 0.0071 0.7492; 0.2612 0.2375 0.9923; 0.2661 0.2403 0.5003; 0.2347 0.5075 0.7515; 0.2681 0.7455 0.9963; 0.2638 0.7435 0.5026; 0.5145 0.0092 0.0007; 0.5160 0.0053 0.5001; 0.4895 0.2405 0.2537; 0.4852 0.2393 0.7502; 0.5162 0.5073 0.9987; 0.5167 0.5046 0.5020; 0.4842 0.7434 0.2474; 0.4866 0.7401 0.7486; 0.7361 0.0110 0.2479; 0.7360 0.0089 0.7519; 0.7661 0.2409 0.0006; 0.7679 0.2413 0.5022; 0.7336 0.5111 0.2499; 0.7358 0.5070 0.7498; 0.7680 0.7418 0.9970; 0.7638 0.7423 0.5014", "W": "0.2318 0.5114 0.2496", "O": "0.1373 0.1579 0.1315; 0.1173 0.1462 0.3765; 0.1344 0.1421 0.6221; 0.1275 0.1535 0.8675; 0.0733 0.4216 0.1937; 0.1903 0.4152 0.4162; 0.0700 0.4067 0.6749; 0.1838 0.4122 0.9336; 0.1461 0.6373 0.1330; 0.1161 0.6404 0.3728; 0.1361 0.6413 0.6255; 0.1154 0.6422 0.8785; 0.0729 0.9070 0.1969; 0.1880 0.9124 0.4346; 0.0673 0.9079 0.6772; 0.1909 0.9040 0.9205; 0.3827 0.1185 0.1257; 0.3668 0.1059 0.3757; 0.3847 0.1069 0.6240; 0.3691 0.1019 0.8747; 0.3112 0.3633 0.1919; 0.4352 0.3378 0.4325; 0.3168 0.3404 0.6793; 0.4303 0.3406 0.9309; 0.3785 0.5995 0.1302; 0.3530 0.6004 0.3675; 0.3855 0.6048 0.6220; 0.3679 0.6060 0.8744; 0.3209 0.8449 0.1750; 0.4344 0.8345 0.4294; 0.3196 0.8387 0.6787; 0.4392 0.8363 0.9319; 0.6319 0.1460 0.1261; 0.6168 0.1434 0.3759; 0.6353 0.1427 0.6256; 0.6132 0.1439 0.8766; 0.5651 0.4083 0.1796; 0.6844 0.4076 0.4287; 0.5675 0.4074 0.6794; 0.6812 0.4085 0.9296; 0.6313 0.6441 0.1256; 0.6098 0.6413 0.3760; 0.6350 0.6416 0.6254; 0.6180 0.6433 0.8746; 0.5659 0.9122 0.1824; 0.6839 0.9096 0.4298; 0.5663 0.9088 0.6789; 0.6828 0.9124 0.9323; 0.8750 0.1143 0.1321; 0.8680 0.1069 0.3770; 0.8862 0.1049 0.6248; 0.8587 0.1168 0.8694; 0.8227 0.3505 0.1778; 0.9367 0.3406 0.4309; 0.8193 0.3414 0.6784; 0.9379 0.3394 0.9335; 0.8872 0.6105 0.1253; 0.8626 0.6065 0.3765; 0.8850 0.6062 0.6254; 0.8665 0.5955 0.8756; 0.8165 0.8422 0.1796; 0.9341 0.8379 0.4329; 0.8146 0.8400 0.6785; 0.9259 0.8282 0.9219"}}, "run_times": ["one phase's search with PET-MAD, and its r²SCAN+rVV10 relaxations in our DFT code, 20 runs (96 atoms): 129 to 863 s each on 8 vCPUs (AMD EPYC, AMD EPYC 9755, Intel Xeon).", "tighter r²SCAN+rVV10 relaxations of the phases in our DFT code, 12 runs (96 atoms): 41 to 83 s each on 8 vCPUs (AMD EPYC 9755).", "r²SCAN+rVV10 single points in our DFT code, with a search for lower electronic states and Bader charges (96 atoms): 1,927 s on 8 vCPUs (AMD EPYC 9755).", "the phases, bands and saddle relaxed again in r²SCAN, in our DFT code, with steps from PET-MAD (96 atoms): 2,350 s on 8 vCPUs (AMD EPYC 9755).", "tighter r²SCAN relaxations of the phases in our DFT code (96 atoms): 235 s on 8 vCPUs (AMD EPYC 9755).", "r²SCAN single points in our DFT code, with a search for lower electronic states (96 atoms): 596 s on 8 vCPUs (AMD EPYC 9755).", "the phases, bands and saddle relaxed again in PBEsol, in our DFT code, with steps from PET-MAD (96 atoms): 1,501 s on 8 vCPUs (AMD EPYC 9755).", "tighter PBEsol relaxations of the phases in our DFT code (96 atoms): 194 s on 8 vCPUs (AMD EPYC 9755).", "PBEsol single points in our DFT code, with a search for lower electronic states (96 atoms): 167 s on 8 vCPUs (AMD EPYC 9755).", "the phases, bands and saddle relaxed again in LDA, in our DFT code, with steps from PET-MAD (96 atoms): 2,314 s on 8 vCPUs (AMD EPYC 9755).", "tighter LDA relaxations of the phases in our DFT code (96 atoms): 119 s on 8 vCPUs (AMD EPYC 9755).", "LDA single points in our DFT code, with a search for lower electronic states (96 atoms): 142 s on 8 vCPUs (AMD EPYC 9755).", "HSE06 single points in our DFT code, with a search for lower electronic states (96 atoms): 57 s on one H100.", "r²SCAN+rVV10 single points in our DFT code, with a search for lower electronic states, 2 runs (96 atoms): 200 to 226 s each on 8 vCPUs (AMD EPYC 9755)."]}